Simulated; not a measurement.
{"step": "RhCl(PF3)2* → RhCl(PF3)* + PF3*", "covered_by": "NH*, 6 in the cell, or 3.8 a nm²", "face": "Rh(111)", "about": "Part of a network of reactions for the thermal atomic layer deposition of Rh on itself. The slab was cut from the crystal at rev-vdW-DF2's lattice (a = 3.811 Å), and is 6.6 Å thick, with its lowest 50% of atoms held. In rev-vdW-DF2's tests of this slab with Cl, CO and an adatom, a finer k-mesh than the energies' moved an energy of adsorption by up to 0.01 eV (0.6%), a wider cell (where the site was the same) by 0.04 eV (2.1%), and more held layers by 0.06 eV (3.0%), where the percentages are of those energies' mean size. The clean slab has no moment in rev-vdW-DF2, but r²SCAN+rVV10 has a magnetic state that is 3 meV an atom lower, which isn't used.", "method": "Plane-wave PAW DFT in our DFT code. rev-vdW-DF2 made the structures and vibrations, from starts that learned potentials proposed, and r²SCAN+rVV10, optB88-vdW and RPBE are single points on those structures. optB88-vdW is close kin to rev-vdW-DF2, so their agreement shows little. RPBE has no dispersion, so it binds large fragments too weakly, to the slab and to each other. A star marks what is adsorbed. Energies are electronic, with no zero-point energy unless they say so. PET-MAD ran with D3 dispersion. The slab is Rh100, with its lowest 50 atoms held, in a cell of 1.57 nm² by 25 Å, with a dipole correction. Its k-mesh is 2×2 shifted for structures and 3×3 for energies, which are extrapolated from a Gaussian smearing of 0.2 eV. Each energy had a search for lower electronic states. rev-vdW-DF2's also tested for a magnet, and the other methods have spin only where it found one. In a bond or a structure the slab's atoms are marked (s) and the layer's (l), and z is from the slab's highest atom under the layer alone. Atoms count as bonded within 1.22 times the sum of their covalent radii plus 0.1 Å, and hollows of different stacking aren't told apart. Wavenumbers are with the slab held still, so by the reduced mass the stretch of a bond to one of its atoms is too low, by up to about half where that atom is much the lighter. The layer is held still too, so the stretch of a heavy atom's bond to one of its light atoms can be several times too low. The layer's copies are spectators, and whatever the equation names is added to them. Every structure has that same count, which stay whole on the slab but are arranged anew, and its energy is taken against the layer alone, as its own search arranged it, which needn't be the lowest way. What is added can squeeze the spectators into the rest of a small cell, which can cost more than on a wide face at this coverage. Only a metal atom that is added, bare or in a complex, may bond to spectators, and not if one of its ligands is their like. Any other bond to one counts as another species, and so as another step. Whether such a layer would form, or last at a process's temperature, isn't tested here. Each reactant and product is at its lowest found, in a cell of its own with the whole layer. But RhCl(PF3)2* was sought by landing the free molecule, so a lower form may lie behind a barrier. A path may pass through such a form, and the values still count from the given one.", "the_layer_alone_in_rev-vdW-DF2": {"copies_by_their_bonds": {"N to 3 Rh": 6}}, "search": "The learned potential PET-MAD began 18 scans and 40 guesses with the bonds half made, tried tops in 80 further arrangements of the spectators, and refined the lowest. DFT tried 3 of its lowest paths, and a lower one may exist. Moves between sites, of the spectators too, are taken to be faster than the step.", "known_errors": ["Against 15 barriers of small molecules on Ru, Rh, Ir and NiAl, derived from measurements (three are those of functionals that match molecular beams, one of them RPBE), the mean absolute error was 0.41 eV (46% of the mean size) in rev-vdW-DF2, 0.50 (55%) in r²SCAN+rVV10, 0.35 (39%) in optB88-vdW and 0.16 (18%) in RPBE. On average rev-vdW-DF2 put the 7 from the gas 0.56 eV (77%) too low, the 5 splittings on the surface 0.29 eV (31%) too low and the 3 recombinations 0.28 eV (22%) too high. In rev-vdW-DF2, 29 differences between them of over 0.2 eV (0.87 on average) were 58% off, and 86% had the right sign. So rev-vdW-DF2 missed our pass mark (0.2 eV and 25%, with differences under 50% off and 85% right in sign). RPBE met it. Trends between faces are barely tested. No measured case had a halogen, a precursor or a large ligand, or was on Mo or a silicide.", "In all 26 whole reactions that were checked against tabulated enthalpies (of metal halides, carbonyls and RuO₄), all four methods put the way from the gaseous precursor to the film too far uphill, by a mean 1.6 to 1.9 eV a molecule (47% to 57% of the mean size). Their spread doesn't show this error, and how it's shared among the steps is unknown.", "That check is of clean faces. Among spectators only two values were checked, water's binding among O on Ru and CO's barrier to burning among O on Rh (with 0.44 of a layer, against the measured 0.5), and the mean absolute error was 0.18 eV (20% of the mean size) in rev-vdW-DF2, 0.33 (37%) in r²SCAN+rVV10, 0.18 (21%) in optB88-vdW and 0.27 (30%) in RPBE. These are too few for a pass.", "A lower arrangement may exist. A fragment that is no step's reactant has seldom had such a start.", "Of 161 random states and tops on covered faces, a search twice as long from another seed found one lower by over 0.1 eV for 29 (18%), by 1.12 eV at most, and only a higher one for 25. It found one for 1 of the 2 that had none.", "In 14 random cases with no spin in the narrower cells, VASP's r²SCAN+rVV10 gave the saddles' heights over their two ends within 0.008 eV of this program's on average (1.0% of their mean size), and 0.04 eV at worst."], "outcome": "The top is a saddle that was converged on DFT's forces, with a negative curvature along its mode. DFT relaxations from its two sides gave the structures before and after it. Those could stop at 0.05 eV/Å, so either may be a shelf and no true minimum.", "top_above_the_reactants_eV": {"covered": {"rev-vdW-DF2": 0.26, "r²SCAN+rVV10": 0.18, "optB88-vdW": 0.26, "RPBE": 0.33, "range": "0.15 eV, 58% of their mean size (0.08 eV without RPBE)"}, "clean": {"rev-vdW-DF2": 0.13, "r²SCAN+rVV10": 0.19, "optB88-vdW": 0.13, "RPBE": 0.08}}, "top_above_the_free_molecule_eV": {"covered": {"rev-vdW-DF2": -3.05, "r²SCAN+rVV10": -3.48, "optB88-vdW": -3.16, "RPBE": -1.17, "range": "2.31 eV, 85% of their mean size (0.43 eV without RPBE)", "signs": "agree"}, "clean": {"rev-vdW-DF2": -3.2, "r²SCAN+rVV10": -3.67, "optB88-vdW": -3.27, "RPBE": -1.4}}, "rise_of_the_top_from_the_clean_face_eV": {"rev-vdW-DF2": 0.15, "r²SCAN+rVV10": 0.19, "optB88-vdW": 0.1, "RPBE": 0.23, "range": "0.13 eV, 78% of their mean size (0.09 eV without RPBE)", "signs": "agree"}, "entrance": "PET-MAD pressed the molecule through the layer onto the slab and lifted it off in several ways, and DFT relaxed only the highest point of the lowest one or two, with the height of its centre held and springs that keep its bonds from stretching far, which can raise it. A point whose layer then moved by over 0.8 Å is passed over, so the easiest way in may be lower. It lay 3.7 Å from the slab, and at -0.21 eV against the free molecule in rev-vdW-DF2. So no clear barrier over the gas was seen, but the potential may hide one further in.", "rates": {"about": "By transition-state theory, at kT/h over the highest in free energy of the top and the two sides, with no tunnelling, diffusion or count of equivalent paths. Where two fragments meet, a constant is per site, and is to be multiplied by both coverages. The adsorbate's atoms vibrate harmonically on a rigid slab, with imaginary modes and those under 50 cm⁻¹ raised to that, which understates the entropy of what is loosely bound. They leave out the layer's own vibrations and the entropy of its arrangements. The products apart have no energy here, so no rise to them is counted.", "°C": [200, 300, 400], "forward": {"rev-vdW-DF2_zero_point_change_to_the_top_eV": -0.02, "rev-vdW-DF2_prefactor_over_the_top_at_300_°C_per_s": "3.0e+12", "log10_rate_constant_per_s": {"rev-vdW-DF2": [9.9, 10.4, 10.7], "r²SCAN+rVV10": [10.8, 11.1, 11.3], "optB88-vdW": [9.9, 10.4, 10.7], "RPBE": [9.1, 9.8, 10.2], "range": [1.7, 1.3, 1.1], "range_without_RPBE": [0.9, 0.7, 0.6]}}, "from_the_gas": {"about": "Of an ideal gas that is trapped at every collision, and then either leaves or takes this step, on 15 sites a nm². It assumes a free way to where the path begins, which may be a ready hole in the layer, so the real chance may be orders of magnitude lower.", "collisions_per_site_and_s_at_10_Pa": [4600.0, 4100.0, 3800.0], "log10_chance_per_collision_if_the_way_in_is_free": {"rev-vdW-DF2": [0.0, 0.0, 0.0], "r²SCAN+rVV10": [0.0, 0.0, 0.0], "optB88-vdW": [0.0, 0.0, 0.0], "RPBE": [0.0, 0.0, 0.0], "range": [0.0, 0.0, 0.0], "range_without_RPBE": [0.0, 0.0, 0.0]}}}, "in_rev-vdW-DF2": {"apart": {"RhCl(PF3)2*": "Rh to 3 Rh; Cl to 1 Rh"}, "along_the_path": {"before": {"eV_against_the_top_on_the_structures_mesh": -0.1, "parting_Rh1–P8_Å": 2.38, "bonded": "Rh to 3 Rh; Cl to 2 Rh; P to 1 Rh"}, "top": {"eV_against_the_top_on_the_structures_mesh": 0.0, "parting_Rh1–P8_Å": 2.67, "bonded": "Rh to 4 Rh; Cl to 1 Rh; P to 1 Rh"}, "after": {"eV_against_the_top_on_the_structures_mesh": -0.3, "parting_Rh1–P8_Å": 3.43, "bonded": "Rh to 3 Rh; Cl to 1 Rh; P to 1 Rh"}}, "at_the_top": {"bonds_to_the_slab_Å": {"Rh1–Rh(s)": [2.55, 2.56, 2.92, 3.15], "Cl2–Rh(s)": [2.43], "P8–Rh(s)": [2.18]}, "own_bonds_Å": {"Rh1–Cl2": 2.46, "Rh1–P4": 2.15, "F3–P4": 1.59, "P4–F5": 1.59, "P4–F6": 1.59, "Rh1–P8": 2.67, "F7–P8": 1.6, "P8–F9": 1.61, "P8–F10": 1.62}, "bader_charge_e": -0.5, "bader_charges_e": {"Rh1": 0.06, "Cl2": -0.42, "F3": -0.79, "P4": 2.38, "F5": -0.81, "F6": -0.81, "F7": -0.81, "P8": 2.3, "F9": -0.8, "F10": -0.8}, "work_function_eV": {"the_layer_alone": 4.21, "with_it": 4.89}, "wavenumbers_cm-1": "69i 23 33 40 46 61 66 80 89 129 162 180 183 190 192 198 215 264 294 346 348 384 484 491 679 745 763 780 786 803", "to_the_nearest_spectators_Å": ["F5–H(l) 2.68", "F7–H(l) 2.88", "F10–N(l) 3.09"], "structure_Å": "Rh1 0.00 0.00 1.98; Cl2 2.33 0.76 2.22; F3 -0.23 -1.38 4.95; P4 -0.22 -1.62 3.38; F5 -1.48 -2.60 3.34; F6 0.88 -2.77 3.36; F7 -2.88 -0.01 3.26; P8 -2.35 1.21 2.36; F9 -1.39 1.96 3.41; F10 -3.62 2.13 2.80; Rh(s) 1.76 -1.07 -0.09; Rh(s) 0.42 1.29 -0.19; Rh(s) -0.95 -1.10 -0.11; Rh(s) -2.25 1.26 0.18; Rh(s) 3.06 1.31 -0.03; H(l) -2.23 -4.90 2.19; H(l) -4.83 -1.86 2.26; N(l) -4.97 4.36 1.14"}}, "doubts": ["Some of these results are doubtful; see the notes after them."], "notes_on_the_results": {"doubts": ["On PET-MAD 7 of 56 starts of RhCl(PF3)2* broke up, so it may split where it reaches the slab, as most of those starts put it in a ready hole in the layer. Its state is only the lowest that stayed whole.", "On PET-MAD 12 of 64 starts of RhCl(PF3)2* on the clean face broke up, so it may split as it lands. Its state is only the lowest that stayed whole."]}, "run_times": ["a search for a fragment's layers with the learned potential PET-MAD (162 atoms): 2,649 s on 16 vCPUs (AMD EPYC).", "anneals by molecular dynamics, and relaxations with a learned potential, and not DFT (112 atoms): 134 s on one shared H100.", "relaxations with a learned potential, and not DFT (112 atoms): 1 s on one shared H100.", "rev-vdW-DF2 relaxation of a slab in our DFT code, 4 runs (112 atoms): 78 to 91 s each on 16 vCPUs (AMD EPYC).", "rev-vdW-DF2 single point on a slab in our DFT code, with a search for lower electronic states, 4 runs (112 to 122 atoms): 61 to 1,259 s each on 16 vCPUs (AMD EPYC, Intel Xeon).", "a search for a fragment's poses with the learned potential PET-MAD (110 atoms): 782 s on 16 vCPUs (AMD EPYC).", "a search for a step's saddles with the learned potential PET-MAD, 2 runs (110 to 122 atoms): 2,114 to 2,255 s each on 16 vCPUs (AMD EPYC, Intel Xeon).", "a search for a fragment's poses among spectators with the learned potential PET-MAD (122 atoms): 2,459 s on 16 vCPUs (Intel Xeon).", "rev-vdW-DF2 search for a saddle and its ends in our DFT code, with the learned potential PET-MAD choosing the steps, 3 runs (122 atoms): 624 to 4,467 s each on 16 vCPUs (AMD EPYC, Intel Xeon).", "r²SCAN+rVV10 single point on a slab in our DFT code, with a search for lower electronic states, 2 runs (112 to 122 atoms): 282 to 537 s each on 16 vCPUs (AMD EPYC, Intel Xeon).", "optB88-vdW single point on a slab in our DFT code, with a search for lower electronic states, 2 runs (112 to 122 atoms): 129 to 160 s each on 16 vCPUs (AMD EPYC).", "RPBE single point on a slab in our DFT code, with a search for lower electronic states, 2 runs (112 to 122 atoms): 79 to 117 s each on 16 vCPUs (AMD EPYC).", "rev-vdW-DF2 force constants of an adsorbate by finite differences in our DFT code, 2 runs (122 atoms): 1,403 to 2,187 s each on 16 vCPUs (AMD EPYC, Intel Xeon)."]}